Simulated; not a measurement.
{"formula": "Tl2PuSe3", "space_group": "C2/m", "property": "orbital make-up of the electronic states", "method": {"name": "r²SCAN+rVV10, with Löwdin's projections of the states", "program": "our DFT code", "known_error": "In our tests on 61 crystals, our DFT code and VASP agreed within 0.05 eV on a centre and 1 point on a share nine times in ten, but another choice of orbitals often changes a share by 10 to 60% of itself, and typically moves a centre by 0.1 eV, or by 0.3 for an early metal's d and 0.7 for a metal's p."}, "notes": ["Our DFT code projects the states on free atoms' orbitals, made orthogonal by Löwdin's method, and our own script averages over energy, so counts and shares are approximate.", "A shell's centre is the mean energy of the middle 80% of its filled states, over all its element's atoms, and its marks are the means around their 10% and 90% points. Its count includes its share of the bonds, so a formally empty shell has one too.", "Energies are from the valence-band top, and states are counted down to −12 eV, or −17 for Tl 6s, Tl 6p, Pu 6d and Se 4p. A shell may have gaps between its marks, so its centre is a mean and needn't be a level. Weight in a distant band can pull a mark far out, and the centre too.", "In reality the 5f states of Pu are much changed by spin–orbit coupling and by correlation, which are left out, so their figures are only a rough guide.", "The shares of the highest filled and the lowest empty state are means over any states that are degenerate with them. Those within 0.3 eV can differ, since a flatter band nearby can outweigh that state.", "The rest of the states lies in shells that aren't named, such as most elements' outer s, or in no orbital, as between the atoms. Most metals' empty p shells aren't projected on, so their neighbours' counts and shares take in part of that weight.", "The d shell of Pu is wide enough to take in part of the neighbours' states, so its weight in the filled states can be too high.", "These states are calculated without spin–orbit coupling, which would split Se 4p and Tl 6p.", "The remaining notes are on the crystal's structure and ground state.", "A partly filled 5f shell has several states in r²SCAN, and a calculation can end in one that is up to 0.1 eV per atom above the lowest, with another gap and another ranking of the magnetic orders.", "r²SCAN puts the filled 5f levels of plutonium too high and the empty ones too low, so the real gap may be much wider than r²SCAN's.", "r²SCAN+rVV10 can choose the wrong magnetic order, or give one to a crystal that really has none."], "caution": "The crystal's structure or ground state is in some doubt; see the notes after the results.", "structure": {"cell": {"a": 7.564, "b": 12.654, "c": 7.826, "beta": 107.29}, "sites": [["Tl", "2a", 0, 0, 0], ["Tl", "2d", 0, 0.5, 0.5], ["Tl", "4g", 0, 0.3481, 0], ["Pu", "4h", 0, 0.1694, 0.5], ["Se", "4i", 0.1963, 0, 0.7015], ["Se", "8j", 0.2381, 0.1866, 0.2795]], "relaxed_in": "r²SCAN+rVV10", "starting_structure": "a calculated one from the Alexandria database"}, "values": {"filled_shells": {"Tl 6s": {"electrons_per_atom": 1.9, "centre_eV": -4.28, "lower_mark_eV": -5.8, "upper_mark_eV": -0.6}, "Tl 6p": {"electrons_per_atom": 1.0, "centre_eV": null, "lower_mark_eV": null, "upper_mark_eV": -1.2}, "Pu 6d": {"electrons_per_atom": 2.3, "centre_eV": null, "lower_mark_eV": null, "upper_mark_eV": -1.1}, "Pu 5f": {"electrons_per_atom": 5.1, "centre_eV": -1.55, "lower_mark_eV": -2.4, "upper_mark_eV": -0.6}, "Se 4p": {"electrons_per_atom": 4.4, "centre_eV": -2.11, "lower_mark_eV": -4.1, "upper_mark_eV": -0.8}}, "shares_within_0.3_eV_of_the_valence_band_top_percent": {"Se 4p": 41, "Tl 6s": 25, "Pu 5f": 20, "Pu 6d": 8, "Tl 6p": 4, "the rest": 2}, "shares_within_0.3_eV_of_the_conduction_band_bottom_percent": {"Pu 5f": 84, "Se 4p": 11, "Pu 6d": 2, "Tl 6p": 2, "Tl 6s": 1, "the rest": 1}, "shares_of_the_highest_filled_state_percent": {"Se 4p": 36, "Tl 6s": 32, "Pu 5f": 19, "Pu 6d": 10, "Tl 6p": 1, "the rest": 2}, "shares_of_the_lowest_empty_state_percent": {"Pu 5f": 97, "Se 4p": 2, "Tl 6p": 1, "the rest": 1}}, "ground_state": {"method": "r²SCAN+rVV10", "program": "our DFT code", "energy_above_hull_meV_per_atom": 15, "magnetic_order": "antiferromagnetic"}, "notes_on_the_results": {"notes": ["Part of Tl 6p lies far down, among the s bands, which pull its lower mark down to −12.3 eV, and can pull its centre too, which comes out at −3.88 eV, so neither is given as a value.", "Part of Pu 6d lies far down, among the s bands, which pull its lower mark down to −12.4 eV, and can pull its centre too, which comes out at −4.27 eV, so neither is given as a value.", "The remaining notes are on the crystal's structure and ground state.", "The ground state's moments on plutonium are the spins alone, without the orbital moments that spin–orbit coupling brings. The real moments on plutonium, and their order, may be quite different, or they may vanish.", "The ground state's band edges weren't searched for again with spin–orbit coupling, so its gap with that may be too wide."]}, "run_times": {"this_property": ["Our DFT code, r²SCAN+rVV10 single point with density of states (24 atoms, 108 k-points, 324-point k-mesh for the density of states, spin-polarised): 14 min on 16 vCPUs (Intel Xeon)."]}}